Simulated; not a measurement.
{"formula": "Al2Se3", "space_group": "P2_1/c", "property": "relaxed structure and formation energy", "method": {"name": "r²SCAN+rVV10", "program": "dft", "known_error": "On layered crystals in our tests, it missed measured formation enthalpies by 0.08 eV per atom and volumes by 1.9% on average. Its competing phases and elements may have used any of our builds. Put on one zero, their energies agreed within 0.13 meV per atom in nine of ten, but about one magnetic run in fifty ended in another state."}, "notes": ["A learned potential took the relaxation's first steps, and DFT finished it. No distortion of lower symmetry was looked for, except any that an order of spins or orbitals brings, so the crystal may be unstable against one.", "The hull is built from a list of measured and predicted phases of these elements, in the same method. Most of those were relaxed by a learned potential and then loosely by DFT, which in a few left the potential's cell as it was.", "A label such as Al1 counts that element's sites, in the structure's order.", "The formation energy is relative to fcc Al and trigonal Se.", "The gap in r²SCAN+rVV10 is typically 20 to 30% too narrow, by our tests."], "values": {"formation_energy_eV_per_atom": -0.978, "energy_above_hull_meV_per_atom": 18, "cohesive_energy_eV_per_atom": 4.1, "band_gap_eV": 3.04, "gap_is_direct": true, "least_direct_gap_eV": 3.04, "density_g_per_cm3": 3.7, "volume_Å3_per_atom": 26.14, "magnetic_order": "none", "dimensions_of_bonding": 2, "is_polar": false, "nearest_neighbours_Å": {"Al–Se": 2.32}, "neighbours": {"Al1, Al2, Al3 and Al4": "4 Se at 2.32 to 2.47 Å [AlSe₄ tetrahedron, angles 100 to 124°]", "Se1, Se3, Se4 and Se6": "3 Al at 2.42 to 2.47 Å", "Se2 and Se5": "2 Al at 2.32 to 2.33 Å (79° apart)"}, "shortest_distances_of_other_pairs_Å": {"Al–Al": 2.95}, "lowest_mixture_of_other_formulas": [{"formula": "Al7Se10", "space_group": "R32", "share_of_atoms": 0.971, "formation_energy_eV_per_atom": -0.971, "structure_is_by_analogy": true}, {"formula": "Se", "share_of_atoms": 0.029}], "energy_above_that_mixture_meV_per_atom": -35}, "measured": ["Measured on Al2Se3 (wurtzite, P63mc): band gap 3.1 eV (298 K).", "Measured on Al2Se3 (α): band gap 3.1 eV.", "Measured on Al2Se3 (phase not stated): cohesive energy 3.93 eV per atom (heats of formation).", "Measured on Al2Se3 (α): density 3.91 g/cm³.", "Measured on Al2Se3 (phase not stated): formation enthalpy -135 kcal/mol (298 K).", "Measured on Al2Se3 (phase not stated): formation enthalpy -129 kcal/mol (298 K).", "Measured on Al2Se3 (Cc): volume 24.63 Å³/atom (diffraction)."], "structure": {"cell": {"a": 6.651, "b": 11.991, "c": 13.11, "beta": 90.26}, "sites": [["Al", "4e", 0.0688, 0.0707, 0.3181], ["Al", "4e", 0.0831, 0.747, 0.812], ["Al", "4e", 0.4197, 0.0916, 0.6958], ["Al", "4e", 0.4298, 0.0927, 0.1725], ["Se", "4e", 0.0749, 0.0813, 0.1306], ["Se", "4e", 0.0811, 0.7387, 0.1355], ["Se", "4e", 0.0919, 0.0918, 0.6093], ["Se", "4e", 0.4131, 0.7414, 0.8951], ["Se", "4e", 0.4165, 0.075, 0.8724], ["Se", "4e", 0.4234, 0.0809, 0.3602]], "relaxed_in": "r²SCAN+rVV10", "before_relaxation": {"source": "a guess, made by putting other elements into another crystal's structure, and relaxing or resizing it with learned potentials", "space_group": "P2_1/c", "cell": {"a": 6.631, "b": 12.095, "c": 13.876, "beta": 90.29}, "sites": [["Al", "4e", 0.0688, 0.0725, 0.3155], ["Al", "4e", 0.0804, 0.7447, 0.8058], ["Al", "4e", 0.4213, 0.0907, 0.6983], ["Al", "4e", 0.4307, 0.0932, 0.1789], ["Se", "4e", 0.0753, 0.0848, 0.1382], ["Se", "4e", 0.0779, 0.7394, 0.1389], ["Se", "4e", 0.0909, 0.0905, 0.6171], ["Se", "4e", 0.4115, 0.7418, 0.8854], ["Se", "4e", 0.4203, 0.0737, 0.8654], ["Se", "4e", 0.4239, 0.0805, 0.3563]]}}, "notes_on_the_results": {"notes": ["Through their 4 Se, Al1 and Al4 each share edges with 2 Al, and corners with 3 Al (Al–Se–Al 102 to 108°). Through their 4 Se, Al2 and Al3 each share an edge with 1 Al, and corners with 5 Al (Al–Se–Al 102 to 108°).", "The strongest bonds, judged by their lengths, form layers, and the shortest contact between those is Se–Se at 3.81 Å.", "The crystal lies 18 meV per atom above another structure of this formula, one built by analogy with a form of GaCrSe₃, in space group Pnma. That structure has a formation energy of −0.996 eV per atom and 23.8 Å³ per atom, and is listed with 20 atoms in its primitive cell. On its own mesh of k-points, that structure's gap is 2.8 eV in r²SCAN+rVV10.", "Another structure of this formula, a measured one (COD 2310488) in space group Cc, lies 12 meV per atom below the crystal.", "The relaxed crystal is itself among the listed phases, one built by analogy with a form of Al₂Te₃.", "No moments survive from a start with parallel spins.", "The band gap is direct, at Γ."]}, "run_times": {"relaxation_and_ground_state": ["The learned potential PET-MAD, first guess at the structure, which DFT may not use (40 atoms): 11 s on 4 vCPUs (AMD EPYC).", "r²SCAN+rVV10 single point (40 atoms, 8 k-points, spin-polarised): 19 s on 16 vCPUs (Intel Xeon).", "r²SCAN+rVV10 relaxation, 2 runs (40 atoms): 16 s (8 k-points, 7 steps) and 79 s (54 k-points, 2 steps) on 16 vCPUs.", "r²SCAN+rVV10 single point with band energies, 2 runs (40 atoms, 8 k-points): 14 s (bands at 21 k-points) and 62 s (bands at 46 k-points) on 16 vCPUs.", "Together these used 51 vCPU-minutes."]}}